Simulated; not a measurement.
{"material": "amorphous Hf₅₆Al₄₄ oxide", "nominal_atomic_percent": {"Al": 15.83, "Hf": 20.14, "O": 64.03}, "how_its_cells_were_made": "The learned potential PET-MAD-S 1.6 cooled 6 melts of about 101 atoms (starting temperature 4000 to 4400 K) at 89 to 97 K/ps, with its pressure corrected to DFT's, to 45% of their starting temperature, and then to 300 K in a few ps. VASP, in r²SCAN+rVV10 without spin, then relaxed each glass's atoms and volume at 0 K. Springs kept the hot anions from pairing. So fast a quench leaves more disorder than a real glass has, and the composition may really crystallise or unmix.", "cell": "Number 1 of 6. One cell's values scatter about the glass's.", "atoms_in_the_cell": {"Al": 16, "Hf": 20, "O": 64}, "structure": {"method": "A learned potential's quench, last relaxed in r²SCAN+rVV10 by our DFT code.", "cubic_cell_side_angstrom": 10.331, "positions_angstrom": {"Al": [[1.51, 9.07, 1.66], [5.65, 1.32, 5.34], [5.86, 3.77, 4.29], [0.71, 6.8, 3.22], [9.2, 7.24, 7.79], [7.81, 6.32, 3.8], [7.46, 1.13, 1.23], [9.04, 9.03, 10.19], [6.5, 3.34, 10.12], [8.27, 3.87, 2.32], [1.9, 7.33, 7.41], [4.36, 1.04, 0.88], [1.37, 10.18, 8.79], [10.15, 5.65, 5.69], [1.96, 2.77, 9.5], [8.8, 0.72, 8.15]], "Hf": [[4.07, 6.34, 2.5], [7.34, 6.37, 0.36], [5.28, 9.11, 2.81], [4.57, 5.33, 9.17], [3.97, 9.34, 6.47], [5.15, 6.46, 5.87], [4.21, 2.97, 7.12], [2.82, 1.16, 3.93], [2.71, 4.2, 4.46], [0.48, 9.32, 5.56], [0.75, 2.1, 1.85], [0.7, 2.53, 6.58], [3.8, 8.16, 10.28], [1.23, 6.02, 10.24], [9.54, 3.68, 9.7], [7.44, 9.35, 5.67], [6.29, 9.15, 8.95], [8.95, 1.88, 4.38], [7.49, 4.06, 7.23], [8.87, 9.31, 2.68]], "O": [[4.63, 1.01, 6.78], [1.8, 9.16, 7.38], [9.84, 3.4, 2.85], [9.58, 6.09, 4.04], [7.33, 1.01, 5.26], [0.2, 1.94, 10.26], [6.74, 5.39, 4.88], [0.98, 7.16, 1.5], [5.63, 7.24, 9.51], [1.84, 1.48, 8.19], [7.76, 0.03, 10.12], [8.84, 5.73, 6.91], [2.88, 6.73, 8.81], [4.2, 0.49, 2.56], [1.03, 4.42, 5.56], [1.63, 0.38, 2.43], [5.62, 7.35, 1.66], [4.77, 7.46, 4.08], [9.14, 10.04, 4.56], [5.97, 8.21, 6.67], [0.51, 3.75, 8.21], [9.04, 1.07, 2.31], [4.32, 9.27, 8.46], [0.63, 1.56, 4.55], [8.1, 7.82, 9.07], [8.22, 7.98, 1.2], [5.84, 5.53, 7.54], [2.22, 5.94, 3.51], [8.02, 2.97, 0.8], [0.48, 8.52, 3.56], [7.27, 3.04, 3.48], [7.67, 5.5, 2.24], [3.36, 6.07, 0.6], [7.69, 4.68, 9.22], [7.33, 10.21, 7.59], [9.94, 0.8, 6.73], [6.96, 10.16, 2.41], [0.44, 7.0, 8.55], [3.44, 7.37, 6.43], [7.53, 8.05, 3.96], [4.6, 4.69, 3.41], [8.36, 2.44, 8.39], [2.61, 2.49, 5.79], [2.3, 2.91, 2.98], [1.26, 4.07, 0.35], [4.63, 2.33, 4.3], [0.83, 7.14, 5.96], [2.1, 9.28, 10.18], [5.65, 3.25, 8.58], [5.33, 9.91, 4.83], [3.25, 8.38, 2.0], [3.18, 3.88, 8.65], [6.09, 3.11, 6.04], [3.99, 4.7, 5.96], [5.72, 4.84, 0.42], [5.09, 9.72, 0.41], [2.93, 1.86, 0.36], [9.02, 3.28, 5.89], [5.88, 1.9, 0.68], [9.08, 8.46, 6.52], [2.49, 9.86, 5.09], [9.52, 5.59, 0.18], [10.17, 9.44, 1.14], [9.95, 9.87, 8.9]]}}, "density": {"method": "The volume that VASP's r²SCAN+rVV10 gave after the learned potential's quench.", "known_error": "It was 4% from the measured density (root mean square) in 45 oxide glasses and dense films.", "g_per_cm3": 7.57}, "thermal_conductivity": {"method": "Calculated by the harmonic theory of Allen and Feldman, in r²SCAN+rVV10 without spin, by our plane-wave PAW DFT code. That relaxed the cell's atoms again at its volume, to 0.003 eV/Å, and found its force constants by perturbation theory, at 500 eV and Γ. They were interpolated to 4×4×4 wavevectors, with the long-ranged forces of the Born charges. A mode's diffusivity sums its couplings to the others by the heat flux, and we gave that sum's delta function a Gaussian's standard deviation of 1.3 meV, which is four spacings of the lower half of the modes. The modes have Bose–Einstein statistics, and the structure is frozen at every temperature. Anharmonicity, the long free paths of sound waves, any electrons' heat and a film's interfaces are left out.", "known_error": "It usually reads low, and it failed its check on films. For about 55 bulk oxide glasses at room temperature, it gave a median 0.8 of the measured value, and 0.65 to 1.1 for eight in ten. About a quarter of those were measured as diffusivities, which we multiplied by our own heat capacities. For 19 oxide and nitride films the median was 0.8 too, but that range was 0.5 to 1.6, and it predicted the changes between one laboratory's films no better than assuming none. In–Zn and In–Ga–Zn oxides read 0.45 to 0.75, and no oxide of Hf or Zr could be checked. Other temperatures are nearly unchecked, and the cold values can be much lower still, as Si₃N₄'s was at 100 K.", "at_300_k_w_per_m_k": 0.988, "along_x_y_and_z_at_300_k_w_per_m_k": [1.03, 0.965, 0.97], "by_temperature_w_per_m_k": {"100 K": 0.403, "150 K": 0.608, "200 K": 0.773, "250 K": 0.897, "300 K": 0.988, "400 K": 1.11, "500 K": 1.17, "600 K": 1.21}}, "dielectric_response": {"method": "Perturbation theory in r²SCAN+rVV10 by our DFT code, on a shifted 2×2×2 mesh, with the ions' part from the harmonic modes at Γ. One soft mode can dominate that part in a cell.", "known_error": "These weren't themselves checked against measurements. In 356 oxide cells both constants were a median 2% above those of a method in VASP, whose static constant erred by about 25% against measured oxides. That one was 1.6 to 1.8 times too high for five of nine films with much La or Zr, and only 0.4 to 0.6 of the four highest measured constants, those of Nb₂O₅, SrTa₂O₆, LaLuO₃ and a bismuth borate.", "electronic_dielectric_constant": 3.93, "static_dielectric_constant": 17.1, "mean_born_charges_e": {"Al": 3.01, "Hf": 4.85, "O": -2.27}}, "run_times": ["r²SCAN+rVV10 relaxation, perturbation theory with a field and Allen–Feldman sums in our DFT code (100 atoms): 577 s on 16 vCPUs (AMD EPYC)."]}